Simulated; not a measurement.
{"formula": "Tl4PbTe3", "space_group": "I4/mcm", "property": "relaxed structure and ground state", "method": {"name": "rVV10", "program": "VASP 6.6.1", "in_general": "The crystal is relaxed with density functional theory in VASP, a plane-wave PAW code, using rVV10, a nonlocal van der Waals functional, with spin. DFT starts from a learned potential's guess (PET-MAD or PET-OMat) where that lies near the starting structure, and from the starting structure too where the guess goes far. A few collinear magnetic orders are tried wherever a moment survives, and the relaxation keeps the starting symmetry unless such an order lowers it. All this is at 0 K, for perfectly ordered crystals, without zero-point energy, spin–orbit coupling or a Hubbard U. VASP gives the energies, forces and stresses, and our own optimiser moves the atoms and the cell, with the stress corrected for the finite cutoff.", "caveats": ["Spin–orbit coupling, which is left out, may narrow or close this gap. In our tests on 186 insulators with lead, pooled over methods from PBE and r²SCAN to hybrids and G₀W₀, it took 0.3 eV off the gap in the median, and up to 1.4."]}, "values": {"volume_Å3_per_atom": 34.26, "density_g_per_cm3": 8.53, "formation_energy_eV_per_atom": -0.321, "band_gap_eV": 0.16, "least_direct_gap_eV": 0.16, "magnetic_order": "none"}, "structure": {"cell": {"a": 9.03, "c": 13.446}, "sites": [["Tl", "16l", 0.1463, 0.6463, 0.1598], ["Pb", "4c", 0, 0, 0], ["Te", "4a", 0, 0, 0.25], ["Te", "8h", 0.3366, 0.8366, 0]], "relaxed_in": "rVV10", "starting_structure": "a measured one from the Crystallography Open Database", "before_relaxation": {"space_group": "I4/mcm", "cell": {"a": 8.849, "c": 13.059}, "sites": [["Tl", "16l", 0.1476, 0.6476, 0.162], ["Pb", "4c", 0, 0, 0], ["Te", "4a", 0, 0, 0.25], ["Te", "8h", 0.336, 0.836, 0]]}}, "measured": ["Measured at an unlisted temperature: a = 8.849 Å and c = 13.059 Å (Inorganic Materials (USSR) 24, 1265, 1988; COD 1539243). The relaxed volume is 7.2% larger. In the measured cell, the relaxed fractional coordinates put every atom within 0.04 Å of its measured place."], "notes_on_the_results": {"notes": ["Relaxed Tl₄PbTe₃: space group I4/mcm, 16 atoms in the primitive cell, 34.26 Å³ per atom, 8.53 g/cm³", "Neighbours: Tl has 5 Te (1 at 3.24, 2 at 3.53 and 2 at 3.66 Å) and 4 Tl (3 at 3.59 and 1 at 3.74 Å). Pb has 6 Te (2 at 3.36 and 4 at 3.38 Å) [PbTe₆ octahedron]. Te1 has 2 Pb at 3.36 Å and 8 Tl at 3.66 Å. Te2 has 6 Tl (2 at 3.24 and 4 at 3.53 Å) and 2 Pb at 3.38 Å.", "Formation energy: −0.321 eV per atom, from hcp Tl (space group P6_3/mmc), fcc Pb (space group Fm-3m) and trigonal Te (space group P3_121).", "Magnetism: no moments survive from a start with parallel spins.", "Band gap (rVV10): 0.16 eV, direct, at Γ. Spin–orbit coupling, which is left out, may narrow or close this gap. In our tests on 186 insulators with lead, pooled over methods from PBE and r²SCAN to hybrids and G₀W₀, it took 0.3 eV off the gap in the median, and up to 1.4."]}, "run_times": {"this_calculation": ["VASP, rVV10 single point (16 atoms, 2×2×2 k-mesh, spin-polarised, light settings): 74 s on 32 vCPUs (AMD EPYC).", "The learned potential PET-OMat, finite-difference Hessian to precondition DFT's relaxation, 2 runs (16 atoms): 11 to 12 s each on 4 vCPUs (Intel Xeon).", "VASP, rVV10 relaxation, 2 runs (16 atoms): 4.0 min (75 k-points, 3 steps) and 4.6 min (16 k-points, 4 steps) on 32 vCPUs (AMD EPYC).", "VASP, rVV10 single point with band energies (16 atoms, 75 k-points, bands at 48 k-points): 5.0 min on 32 vCPUs (AMD EPYC).", "Together these used 7.9 vCPU-hours."]}}